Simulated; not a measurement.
{"formula": "Rb3OF", "space_group": "C2/c", "property": "refractive index and optical absorption", "method": {"name": "r²SCAN+rVV10 by independent particles, moved to HSE06's gap, without excitons, local fields, phonons or spin–orbit coupling", "program": "dft", "known_error": "In our tests on 54 crystals with direct gaps over 1.2 eV, it missed the refractive index measured below the gap by 3% on average, while Abbe numbers were about a quarter too high, and absorption near the edge was often only half the measured."}, "notes": ["The onsets share the error of HSE06's gap. In our tests on 150 semiconductors to which it gave 1 to 4 eV, HSE06 missed the measured gap by 0.3 eV on average, and was up to about 1 eV too narrow in ionic ones."], "caution": "Some of these results are doubtful; see the notes after them.", "structure": {"cell": {"a": 13.136, "b": 12.153, "c": 7.19, "beta": 97.46}, "sites": [["Rb", "8f", 0.1232, 0.0666, 0.1286], ["Rb", "8f", 0.1258, 0.2331, 0.5761], ["Rb", "8f", 0.1415, 0.4227, 0.1947], ["O", "8f", 0.2428, 0.4202, 0.5358], ["F", "4e", 0, 0.2522, 0.25], ["F", "4e", 0, 0.9049, 0.25]], "relaxed_in": "r²SCAN+rVV10", "starting_structure": "a calculated one from the Alexandria database"}, "values": {"refractive_index_at_long_wavelengths": 1.69, "electronic_permittivity": 2.86, "refractive_index_at_589_nm": 1.91, "refractive_index_at_589_nm_by_polarisation": {"along b": 1.76, "at 15° from c": 1.9, "at 23° from a": 2.06}, "birefringence_at_long_wavelengths": 0.098, "birefringence_at_589_nm": 0.303, "abbe_number": null, "onset_of_direct_absorption_at_1_per_μm_eV": 1.75, "onset_above_band_gap_eV": 0.2, "onset_of_direct_absorption_at_10_per_μm_eV": 2.25, "direct_absorption_at_589_nm_per_μm": 7.6, "efficiency_of_an_ideal_solar_cell_0.5_μm_thick_by_direct_absorption_percent": 24.6}, "ground_state": {"method": "r²SCAN+rVV10", "program": "dft", "energy_above_hull_meV_per_atom": 74, "magnetic_order": "none"}, "notes_on_the_results": {"notes": ["Every transition is moved up by 0.91 eV, which makes the least direct gap 1.54 eV, as in HSE06. That is also its band gap.", "The transition across r²SCAN+rVV10's least direct gap, at Γ, is forbidden or nearly so: its Kane energy 2|p|²/m is under 0.01 eV. No transition at that point up to 3.0 eV higher has a mean Kane energy of 1 eV.", "Some polarisation reaches 1 per μm at 1.72 eV, and at 1.96 eV all of them do, a spread of 0.24 eV. The first polarisation lies at 6° from c and the last along a, 78° apart.", "Up to 9 eV, the mean ε₂, smoothed by 0.1 eV, has peaks of 1.6 at 2.3 eV, 0.73 at 4.8 eV and 1.1 at 5.9 eV.", "Light of 589 nm lies above the direct gap, so the index there is the real part of a complex one, which we haven't tested and which can change fast with the wavelength. The mean index doesn't rise from 656 nm to 486, where it is 1.96 and 1.60, so it has no Abbe number.", "Sunlight (AM1.5G) offers 27.4 mA/cm² above the band gap of 1.54 eV, of which a film 500 nm thick on a mirror, with no reflection at its front, absorbs 21.5. With only the radiative loss of a perfect absorber with that gap, a film's efficiency would be 24.6%. That is as uncertain as the absorption near the edge.", "The shift exceeds the gap that it corrects, so the strength of the absorption near the edge is uncertain.", "The remaining notes are on the crystal's structure and ground state.", "At its size, the gap in r²SCAN+rVV10 is typically 20 to 40% too narrow, by our tests, and can be under half the real one."]}, "run_times": {"this_property": ["HSE06 single point with band energies (20 atoms, 36 k-points, bands at 5 k-points): 39 s on 32 vCPUs (Intel Xeon).", "r²SCAN+rVV10 single point with independent-particle optics (20 atoms, 64 k-points, 181 bands, k·p interpolation between the k-points): 47 s on 16 vCPUs (Intel Xeon).", "r²SCAN+rVV10 single point with independent-particle optics (20 atoms, 64 k-points, 1 k-point for the optics, 32 empty bands): 32 s on 16 vCPUs (Intel Xeon).", "Together these used 42 vCPU-minutes."]}}